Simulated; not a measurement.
{"defect": "F in place of O", "place": "2.4 Å from the electrode's outer plane at interface 1", "stack": "amorphous Al₂O₃ between Ru(0001) electrodes", "series": ["F in place of O, in a stack of amorphous Al₂O₃ between Ru(0001) electrodes, by its depth", "Impurities in place of O at interface 1, in a stack of amorphous Al₂O₃ between Ru(0001) electrodes, by the element", "F in place of O at the interface, for amorphous Al₂O₃ between electrodes, by the electrode"], "model": "The clean cell has 215 atoms and an area of 95 Å², with sides of 9.8 and 9.8 Å. It repeats the electrode and the oxide with no vacuum, so it's a shorted capacitor with two interfaces, whose outer planes of metal are 18.9 Å apart. The electrode is 5 atomic planes of hcp Ru(0001). It has r²SCAN's lattice. The oxide has its exact formula, with no further oxygen for the electrode. So thin a glass lies partly in layers along the electrodes. The learned potential PET-MAD melted the oxide and cooled it over 19 ps to its bulk's density, with springs that kept the electrode whole and the layers from mixing. r²SCAN took the lowest of 3 such stacks, tried 14 local disturbances on it (none of the last round lowered it by over 0.06 eV), and relaxed its atoms and period. It is one model, and a real interface has many structures. A barrier comes from a straight line through the oxide's inner potentials, extended towards the metal, though in a glass they can bend. ", "method": "Plane-wave PAW DFT, with waves that fade out about a cutoff of 510 eV and end at 561, a shifted 2×2×1 k-mesh and 0.2 eV of Gaussian smearing, extrapolated to none. The meta-GGA r²SCAN relaxed all the atoms. The screened hybrid HSE06, the meta-GGA LAK and the GGA PBEsol are single points on its structures. Each functional's last run had a search for lower electronic states, and a free spin unless a note says otherwise. A hybrid gives the oxide the widest gap of these, and is the least suited to the metal. The learned potential PET-MAD relaxed 15 starts at this site. r²SCAN relaxed 3 of the resulting forms. Before r²SCAN's lowest form was chosen, another learned potential relaxed 64 distortions of the best so far, and r²SCAN relaxed 3 of the new forms that it gave. The lattice is the clean stack's. Every formation energy includes r²SCAN's step to a 4×4×1 mesh, which is −0.01 eV. The oxide's band edges are its bulk's in the same functional, lined up by the potential at its inner atoms. A glass's lie in the tails of its bands. The cell is neutral, so any charge on the defect comes from the electrodes, whose Fermi level sets it. Every value is for this cell's 10.5 × 10¹³ defects per cm², with no correction to a lone defect. Inside the oxide that density favours smaller charges, lowers a positive defect's levels and raises a negative one's. No value has vibrations or temperature.", "known_errors": "Against 10 measured barriers for electrons, in stacks with stoichiometric interfaces, HSE06 was 1.34 eV off on average (42% of their size), mostly too low. That failed our check, as it did no better between like cases than predicting no change. Against 8 measured barriers for electrons, in stacks with oxidised interfaces, HSE06 was 0.80 eV off on average (25% of their size), mostly too low. That failed our check, as it did no better between like cases than predicting no change. A defect's shift of the barrier had the measured sign in 9 of 9 cases in HSE06, as a median over sites, though 7 of those medians were under 0.1 eV. No formation energy or size of a shift was checked. Where this model's barriers differ from a real gate's, a defect inside the oxide can take another charge there, and its energy differs by about its charge times that. In r²SCAN, doubling the cell's area (at one k-point) lowered the formation energies of charged defects inside the oxide by 0.07 to 0.21 eV in HfO₂ (four cases, averaging 3.5% of their mean size) and by 0.4 to 0.5 eV in SiO₂ (three, 23%). It moved two in amorphous Al₂O₃ by −0.1 and +0.7 eV, the second of which had rebuilt the small cell's glass, and two at an interface by up to 0.06 eV. A harder search, from other random starts, agreed within 0.02 eV in 22 of 23 sampled cases, and lowered one O vacancy in a glass by 1.4 eV (23%). Both used only PET-MAD. Further starts from another learned potential lowered 5 of 50 cases by over 0.1 eV, by a median of 0.4 eV (19%) and up to 4.8, and the method says whether this case had those. No search annealed, so a lower form can still be missed, above all in a glass.", "notes": ["The barrier's shift is this form's, and not the defect's in general. In r²SCAN another form is as low, within 0.01 eV, and at this cell's density shifts it by −0.26 eV instead of −0.03.", "With a free spin HSE06 makes a false magnet of this electrode (0.30 μB on its average atom), so its values here have no spin."], "conventions": "A formation energy exchanges atoms with F₂ molecules and O₂ molecules. Edges and peaks count from the Fermi level, and the near atoms' places from the defect, with z rising through the oxide from interface 1 to 2. The barrier runs from the Fermi level to the oxide's conduction edge. The bands' shift fades towards a far electrode because the two are shorted. The barrier's shift follows that of the bands back to the nearer interface, and a positive one raises the electrode's effective work function. A peak is one in the density of Kohn–Sham states on the oxide's atoms near the defect, between −5 and +2.8 eV, and isn't a charge transition level. An orbital of both spins that lay wholly on those atoms would count as two states.", "the_site_in_the_clean_stack_in_r²SCAN": [{"atom": "O103", "bonds_angstrom": ["Al 1.74", "Al 1.79", "Ru 2.11"], "bader_charge": -1.57}], "formation_energy_eV": {"HSE06": 0.12, "LAK": 0.07, "r²SCAN": 0.11, "PBEsol": 0.12}, "shift_of_that_barrier_eV": {"HSE06": -0.04, "LAK": -0.04, "r²SCAN": -0.03, "PBEsol": -0.01}, "agreement_of_the_functionals": {"formation_energy": "the same sign in all, with a spread of 0.05 eV", "shift_of_the_barrier": "within 0.02 eV of zero in some, with a spread of 0.03 eV"}, "relaxed_structure": {"r²SCAN": {"bonds_angstrom": {"F216": {"Al209": 1.8, "Al137": 1.99}}, "largest_move_of_a_host_atom_angstrom": {"within 5 Å": 0.23, "beyond": 0.06}, "near_atoms_angstrom": {"F216": [0.0, 0.0, 0.0], "Al209": [-1.2, -0.05, 1.34], "Al137": [0.42, 1.94, 0.13], "O173": [-0.06, 1.44, 1.87], "O149": [-2.18, -1.43, 0.63], "Ru72": [-0.48, 1.33, -2.36], "Ru69": [1.38, -0.69, -2.37], "O97": [-0.48, -1.0, 2.64], "Ru73": [-1.22, -1.33, -2.38], "O197": [2.22, 0.26], "O135": [-2.76, 0.77, 1.52], "Al180": [0.67, 0.21, 3.24], "O143": [2.28, -0.09], "Al153": [-2.99, 0.04], "Ru68": [2.12, 1.9, -2.33], "Al207": [3.01, 1.35, 1.67], "O128": [-0.16, 3.71, 0.32]}}}, "electrons": {"HSE06": {"those_edges_as_the_layer_of_defects_shifts_them_eV": {"valence": -3.04, "conduction": 2.4}, "peaks_that_it_adds_in_that_gap": "none found", "bader_electrons_gained_by_the_electrode": 0.52, "bader_charges": {"F216": -0.95, "Al209": 2.58, "Al137": 2.43}, "their_changes_from_the_clean_stack": {"Al209": 0.01, "Al137": -0.12}, "shift_of_the_oxide's_bands_eV_by_distance_from_that_interface": {"4 Å": -0.01, "8 Å": -0.02, "10 Å": -0.02, "13 Å": -0.01, "15 Å": -0.01}}, "LAK": {"those_edges_as_the_layer_of_defects_shifts_them_eV": {"valence": -2.45, "conduction": 2.03}, "peaks_that_it_adds_in_that_gap": "none found", "bader_electrons_gained_by_the_electrode": 0.53, "bader_charges": {"F216": -0.95, "Al209": 2.6, "Al137": 2.45}, "their_changes_from_the_clean_stack": {"Al209": 0.0, "Al137": -0.12}, "spin_on_the_near_atoms_muB": 0.09, "shift_of_the_oxide's_bands_eV_by_distance_from_that_interface": {"4 Å": -0.01, "8 Å": -0.02, "10 Å": -0.02, "13 Å": -0.01, "15 Å": -0.01}}, "r²SCAN": {"those_edges_as_the_layer_of_defects_shifts_them_eV": {"valence": -2.33}, "peaks_that_it_adds_in_that_gap": "none found", "bader_electrons_gained_by_the_electrode": 0.52, "bader_charges": {"F216": -0.94, "Al209": 2.6}, "their_changes_from_the_clean_stack": {"Al209": 0.01, "Al137": -0.12}, "spin_on_the_near_atoms_muB": 0.0, "shift_of_the_oxide's_bands_eV_by_distance_from_that_interface": {"4 Å": -0.01, "8 Å": -0.02, "10 Å": -0.02, "13 Å": -0.01, "15 Å": -0.01}}, "PBEsol": {"oxide_edges_nearest_the_defect_in_the_clean_stack_eV": {"valence": -2.0}, "those_edges_as_the_layer_of_defects_shifts_them_eV": {"valence": -2.0}, "peaks_that_it_adds_in_that_gap": "none found", "bader_electrons_gained_by_the_electrode": 0.46, "bader_charges": {"F216": -0.93, "Al209": 2.54, "Al137": 2.35}, "their_changes_from_the_clean_stack": {"Al209": 0.01, "Al137": -0.15}, "spin_on_the_near_atoms_muB": 0.0, "shift_of_the_oxide's_bands_eV_by_distance_from_that_interface": {"4 Å": 0.0, "8 Å": -0.01, "10 Å": -0.01, "13 Å": 0.0, "15 Å": 0.0}}}, "run_times": ["search of the defect's forms with the learned potential PET-MAD (215 atoms): 205 s on 16 vCPUs (AMD EPYC).", "relaxation with r²SCAN, 7 runs (215 atoms): 51 to 322 s each on 16 vCPUs (AMD EPYC, Intel Xeon).", "single point with r²SCAN, 4 runs (215 atoms): 232 to 655 s each on 16 vCPUs (AMD EPYC, Intel Xeon).", "relaxations with a learned potential, and not DFT (215 atoms): 7 s on one shared H100.", "single point with HSE06 (215 atoms): 897 s on one H200.", "single point with HSE06, 2 runs (215 atoms): 46 to 50 s each on one H100.", "single point with LAK, 2 runs (215 atoms): 1,353 to 2,076 s each on 16 vCPUs (AMD EPYC).", "single point with PBEsol, 2 runs (215 atoms): 260 to 736 s each on 16 vCPUs (AMD EPYC)."]}